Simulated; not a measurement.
{"formula": "Ca2InNbO6", "space_group": "P2_1/c", "property": "relaxed structure and ground state", "method": {"name": "r²SCANh", "program": "dft", "in_general": "The crystal is relaxed with density functional theory in a plane-wave PAW code, using r²SCANh, a hybrid of r²SCAN with a tenth of exact exchange, with spin. DFT starts from a learned potential's guess (PET-MAD or PET-OMat) where that lies near the starting structure, and from the starting structure too where the guess goes far. A few collinear magnetic orders are tried wherever a moment survives, and the relaxation keeps the starting symmetry unless such an order lowers it. All this is at 0 K, for perfectly ordered crystals, without zero-point energy, spin–orbit coupling, a Hubbard U or long-range dispersion forces. Here r²SCAN relaxes each crystal first and searches its magnetic orders. r²SCANh then relaxes it again on a coarser k-mesh, and its energy is corrected to the usual mesh by the change that r²SCAN shows between the two. That leaves an error of about 2 meV per atom in an insulator, and up to 20 in a metal. Where both functionals give a crystal no moments and a gap of over 0.15 eV, and r²SCAN shows that the coarser mesh displaces its structure, that is corrected in the same way."}, "structure": {"cell": {"a": 5.501, "b": 5.705, "c": 9.637, "beta": 124.96}, "sites": [["Ca", "4e", 0.2617, -0.0548, 0.7474], ["In", "2a", 0, 0, 0], ["Nb", "2d", 0.5, 0, 0.5], ["O", "4e", 0.156, -0.0401, 0.261], ["O", "4e", 0.2596, 0.19, 0.5512], ["O", "4e", 0.3733, 0.7126, 0.5592]], "relaxed_in": "r²SCANh", "starting_structure": "a measured one from the Crystallography Open Database", "before_relaxation": {"space_group": "P2_1/c", "cell": {"a": 5.528, "b": 5.711, "c": 9.666, "beta": 124.89}, "sites": [["Ca", "4e", 0.25, 0, 0.75], ["In", "2a", 0, 0, 0], ["Nb", "2d", 0.5, 0, 0.5], ["O", "4e", 0.1573, 0, 0.2613], ["O", "4e", 0.2613, 0.1867, 0.552], ["O", "4e", 0.3653, 0.7093, 0.552]]}}, "values": {"volume_Å3_per_atom": 12.39, "density_g_per_cm3": 5.14, "formation_energy_eV_per_atom": -2.911, "band_gap_eV": 4.95, "least_direct_gap_eV": 5.16, "magnetic_order": "none"}, "measured": ["The calculation began from the structure of COD 1533610 (Journal of Solid State Chemistry 177 979 2004)."], "notes_on_the_results": {"notes": ["Relaxed Ca₂InNbO₆: space group P2_1/c, 20 atoms in the primitive cell, 12.39 Å³ per atom, 5.14 g/cm³", "Neighbours: Ca has 8 O at 2.32 to 2.85 Å [1 more O at 3.30 Å]. In has 6 O (4 at 2.15 and 2 at 2.16 Å) [InO₆ octahedron]. Nb has 6 O (2 at 1.98 and 4 at 1.99 Å) [NbO₆ octahedron]. O1 has 1 Nb at 1.99 Å, 1 In at 2.15 Å and 2 Ca at 2.32 and 2.41 Å. O2 has 1 Nb at 1.98 Å, 1 In at 2.15 Å and 3 Ca (1 at 2.35, 1 at 2.64 and 1 at 2.76 Å). O3 has 1 Nb at 1.99 Å, 1 In at 2.16 Å and 3 Ca (1 at 2.35, 1 at 2.59 and 1 at 2.85 Å). The shortest Ca–In distance is 3.21 Å, Ca–Nb 3.23 Å, Ca–Ca 3.86 Å and In–Nb 3.95 Å.", "DFT ends in this structure both from the starting structure and from a learned potential's guess.", "Formation energy: −2.911 eV per atom, from fcc Ca (space group Fm-3m), tetragonal In (space group I4/mmm), bcc Nb (space group Im-3m) and O₂ molecules.", "Magnetism: no moments.", "r²SCAN had relaxed the crystal to 12.49 Å³ per atom.", "Band gap (r²SCANh): 4.95 eV, indirect, from a point near k = (0.26, 0.32, −0.15) to Γ. The least direct gap is 5.16 eV, at a point near k = (0.06, 0, 0.02). On this structure r²SCAN's gap is 4.10 eV, and its least direct gap is 4.30 eV. Here k is in the reciprocal axes of the conventional cell."]}, "run_times": {"this_calculation": ["The learned potential PET-MAD, first guess at the structure, which DFT may not use (20 atoms): 15 s on 4 vCPUs (AMD EPYC).", "r²SCAN single point, 3 runs (20 atoms): from 10 s (18 k-points) to 80 s (36 k-points, spin-polarised) on 4 vCPUs (Intel Xeon), summing to 2.7 min.", "r²SCAN single point, 2 runs (20 atoms, 150 k-points): 7 to 11 s each on 16 vCPUs.", "r²SCAN relaxation (20 atoms, 36 k-points, 5 steps): 25 s on 16 vCPUs (Intel Xeon).", "r²SCAN relaxation (20 atoms, 24 k-points, 7 steps): 1.7 min on 4 vCPUs (Intel Xeon).", "r²SCANh relaxation (20 atoms, 18 k-points, 4 steps): 3.0 min on 16 vCPUs (Intel Xeon).", "r²SCAN single point with band energies (20 atoms, 36 k-points, bands at 92 k-points): 7 s on 16 vCPUs (AMD EPYC).", "r²SCAN single point with band energies, 2 runs (20 atoms, 36 k-points, bands at 27 k-points): 25 to 27 s each on 4 vCPUs (Intel Xeon).", "r²SCANh single point with band energies (20 atoms, 24 k-points, bands at 6 k-points): 62 s on 16 vCPUs (AMD EPYC).", "Together these used 99 vCPU-minutes."]}}